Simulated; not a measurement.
{"formula": "Na2RuTeO6", "space_group": "R3", "property": "refractive index and optical absorption", "method": {"name": "r²SCAN by independent particles, moved to HSE06's gap, without excitons, local fields, phonons or spin–orbit coupling", "program": "dft", "known_error": "We have no test on magnets, and in our tests on 54 other crystals with direct gaps over 1.2 eV, it missed the refractive index measured below the gap by 3% on average."}, "notes": ["Spin–orbit coupling, which is left out, may change the gap and this spectrum.", "The onsets share the error of HSE06's gap. In our one test on a magnet of a 4d or 5d metal HSE06's gap was about 2 eV wider than the measured one, and in 44 magnetic insulators of 3d metals it missed by 0.7 eV on average.", "Coordinates of k are in the reciprocal axes of the conventional cell.", "The remaining notes are on the crystal's structure and ground state.", "The magnetic orders were compared without spin–orbit coupling, which is strong on Ru, and can change which is lowest.", "r²SCAN can choose the wrong magnetic order, or give one to a crystal that really has none."], "caution": "Some of these results are doubtful; see the notes after them.", "values": {"refractive_index_at_long_wavelengths": 2.08, "electronic_permittivity": 4.31, "refractive_index_at_589_nm": 2.56, "refractive_index_at_589_nm_by_polarisation": {"across c": 2.82, "along c": 1.94}, "birefringence_at_long_wavelengths": 0.29, "birefringence_at_589_nm": 0.879, "abbe_number": null, "onset_of_direct_absorption_at_1_per_μm_eV": 2.2, "onset_above_band_gap_eV": 0.1, "onset_of_direct_absorption_at_10_per_μm_eV": 2.2, "direct_absorption_at_589_nm_per_μm": 0, "efficiency_of_an_ideal_solar_cell_0.5_μm_thick_by_direct_absorption_percent": 15.5}, "structure": {"cell": {"a": 5.27, "c": 15.741}, "sites": [["Na", "3a", 0, 0, 0], ["Na", "3a", 0, 0, 0.2798], ["Ru", "3a", 0, 0, 0.4748], ["Te", "3a", 0, 0, 0.8008], ["O", "9b", 0.0004, 0.3855, 0.0677], ["O", "9b", 0.0582, 0.7106, 0.5412]], "relaxed_in": "r²SCAN", "starting_structure": "a calculated one, made by putting other elements into a structure from the Materials Project or the Crystallography Open Database and relaxing it with the learned potential PET-OMat"}, "ground_state": {"method": "r²SCAN", "program": "dft", "energy_above_hull_meV_per_atom": 0, "magnetic_order": "ferromagnetic", "kind_of_order_is_decided_in_this_method": false}, "notes_on_the_results": {"notes": ["Every transition is moved up by 1.48 eV, which makes the least direct gap 2.20 eV, as in HSE06. The band gap in HSE06 is 2.11 eV, and without phonons nothing is absorbed between the two.", "The transition across r²SCAN's least direct gap, at a point near k = (0.68, −0.33, 0.23), is weak: its Kane energy 2|p|²/m is 0.11 eV, as a mean over polarisations (0.16 across c and 0.00 along c). No transition at that point up to 3.0 eV higher has a mean Kane energy of 1 eV. But absorption is strong just above that gap, so the transition across the least direct gap doesn't describe the edge.", "Some polarisation reaches 1 per μm at 2.20 eV, and at 2.30 eV all of them do, a spread of 0.09 eV. By axis, it is first reached at 2.20 eV across c and 2.30 eV along c.", "Up to 9 eV, the mean ε₂, smoothed by 0.1 eV, has peaks of 3.5 at 2.3 eV, 4.1 at 4.9 eV, 3.8 at 5.4 eV and 5.9 at 7.6 eV.", "The mean index doesn't rise from 656 nm to 486, where it is 2.29 and 1.81, so it has no Abbe number.", "Sunlight (AM1.5G) offers 12.4 mA/cm² above the band gap of 2.11 eV, of which a film 500 nm thick on a mirror, with no reflection at its front, absorbs 9.3 by direct transitions. With only the radiative loss of a perfect absorber with that gap, a film's efficiency would be 15.5%. That is as uncertain as the absorption near the edge.", "The shift exceeds the gap that it corrects, so the strength of the absorption near the edge is uncertain. Where that absorption is strong, the index is uncertain too, even at long wavelengths. In a magnet one shift for all transitions is crude, and those within an ion's own shell, which colour many such crystals, are missing. If p, d or f levels of Te form a band edge, spin–orbit coupling mixes them, which can brighten a weak or forbidden transition, though not one that parity forbids, and can shrink the spread between polarisations.", "The remaining notes are on the crystal's structure and ground state.", "The magnetic order is undecided, since the lowest states are too close to rank with confidence.", "Without a U, the gap in r²SCAN of a compound with moments on an open d shell can be several times too narrow."]}, "run_times": {"this_property": ["HSE06 single point with band energies (10 atoms, 4×4×4 k-mesh, bands at 2 k-points, spin-polarised): 23 s on 16 vCPUs (AMD EPYC).", "r²SCAN single point with independent-particle optics (10 atoms, 392 k-points, 78 bands, k·p interpolation between the k-points, spin-polarised): 21 s on 16 vCPUs (AMD EPYC).", "r²SCAN single point with independent-particle optics (10 atoms, 392 k-points, 1 k-point for the optics, 19 empty bands, spin-polarised): 25 s on 16 vCPUs (Intel Xeon).", "Together these used 18 vCPU-minutes."]}}